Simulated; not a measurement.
{"formula": "Ag2CdSiTe3S", "space_group": "Cm", "property": "surface energy and band edges", "of": {"face": "(1 1 0)", "terminations": ["half a plane of Te, with Ag at 0.68 Å and S at 1.18 Å beneath it as cut", "half a plane of Te, with Cd at 0.87 Å, Te at 1.73 Å, Ag at 2.38 Å and Te at 2.99 Å beneath it as cut"]}, "method": {"name": "r²SCAN+rVV10 on a slab", "program": "dft"}, "notes": ["The cut leaves half of one plane on each side, and a face that ends in a whole plane can have very different values.", "The cut breaks 4.8 Ag–Te (2.75 to 2.79 Å), 2.4 Cd–S (2.66 Å), 1.2 Cd–Te (2.83 Å) and 1.2 Si–Te (2.52 Å) bonds per nm², for the two new faces together.", "The slab's two sides differ, so its energy and stress are their means, and any pair of numbers is in the order of the terminations.", "The slab is bare and stoichiometric. A learned potential (PET-OMat) chose its cut and starting positions, from which r²SCAN+rVV10 relaxed it, with its middle held.", "The values leave out spin–orbit coupling.", "The remaining notes are on the crystal's structure and ground state.", "r²SCAN+rVV10 puts Cu's and Ag's filled d levels too high, so such a compound's gap is typically 0.6 to 1.1 eV too narrow, and can close."], "caution": "Some of these results are doubtful; see the notes after them.", "structure": {"cell": {"a": 8.512, "b": 8.705, "c": 7.389, "beta": 124}, "sites": [["Ag", "4b", 0, 0.221, 0], ["Cd", "2a", 0.5042, 0, 0.465], ["Si", "2a", 0.0198, 0, 0.4628], ["Te", "2a", 0.6597, 0, 0.2077], ["Te", "4b", 0.1175, 0.2275, 0.7153], ["S", "2a", 0.1288, 0, 0.2621]], "relaxed_in": "r²SCAN+rVV10", "starting_structure": "a calculated one from the Open Quantum Materials Database", "slab": {"atoms": 64, "thickness_A": 21.9, "surface_cell": {"a": 7.39, "b": 11.51, "gamma": 103.2}}}, "values": {"mean_surface_energy_J_per_m2": null, "ionisation_energy_eV": null, "electron_affinity_eV": null}, "ground_state": {"method": "r²SCAN+rVV10", "program": "dft", "energy_above_hull_meV_per_atom": 63, "magnetic_order": "none"}, "notes_on_the_results": {"notes": ["More than 3.5 Å below the face, neighbouring atoms move 1.0 Å against each other as the slab relaxes, so it may no longer be a piece of this crystal. So its figures are unreliable, and none is given as a value."], "on_the_method": {"known_error": "None applies, since it gives no value."}}, "run_times": {"this_property": ["The learned potential PET-OMat, first guess at the structure, which DFT may not use (8 atoms): 12 s on 4 vCPUs (Intel Xeon).", "The learned potential PET-OMat, screening and relaxations of candidate slabs, 4 runs (at most 128 atoms): from 55 s (1 face) to 3.2 min (13 faces) on 16 vCPUs (AMD EPYC), summing to 6.8 min.", "r²SCAN+rVV10 single point, 16 runs: from 21 s (16 atoms, 84 k-points) to 4.5 min (64 atoms, 40 k-points, cell with vacuum) on 16 vCPUs, summing to 27 min.", "r²SCAN+rVV10 single point, 3 runs: from 13 s (8 atoms, 128 k-points) to 94 s (24 atoms, 16 k-points, cell with vacuum) on 4 vCPUs, summing to 2.2 min.", "r²SCAN+rVV10 relaxation in a fixed cell, 5 runs (6 k-points, cell with vacuum): from 71 s (48 atoms, 7 steps) to 3.6 min (64 atoms, 12 steps) on 16 vCPUs (AMD EPYC), summing to 10 min.", "r²SCAN+rVV10 single point with band energies, 2 runs (64 atoms, 12 k-points, bands at 17 k-points, cell with vacuum): 3.1 to 3.3 min each on 16 vCPUs (AMD EPYC).", "r²SCAN+rVV10 single point with band energies, 2 runs (8 atoms, bands at 1 k-point): 15 s (75 k-points) and 16 s (80 k-points) on 4 vCPUs (AMD EPYC).", "r²SCAN+rVV10 relaxation in a fixed cell (24 atoms, 9 k-points, cell with vacuum, 6 steps): 2.6 min on 4 vCPUs (Intel Xeon 6975P-C).", "HSE06 single point with band energies (8 atoms, 75 k-points, bands at 3 k-points): 26 s on 16 vCPUs (AMD EPYC).", "HSE06 single point (8 atoms, 75 k-points): 58 s on 16 vCPUs (AMD EPYC).", "Together these used 14 vCPU-hours.", "These runs were for 5 cuts of its faces together."]}}